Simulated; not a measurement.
{"formula": "LaYIr2B2N2", "space_group": "P4mm", "property": "plasma frequency and Fermi velocity", "method": {"name": "r²SCAN", "program": "The DFT code and BoltzTraP2 26.3.1", "known_error": "In our tests on 28 metals, its plasma frequencies missed the measured ones by 13% in the median and were mostly too high, most of all in the magnets Fe and FeSn, at 1.7 and 2.6 times the measured."}, "notes": ["BoltzTraP2 interpolated the bands from 16368 irreducible k-points. The sums over the Fermi surface are at 300 K, without spin–orbit coupling. The plasma frequency is Drude's, unscreened. All electrons are taken to have one mean free path λ, which isn't calculated. Correlations that make electrons heavier are left out."], "structure": {"cell": {"a": 3.802, "c": 7.522}, "sites": [["La", "1a", 0, 0, 0], ["Y", "1b", 0.5, 0.5, 0.3318], ["Ir", "2c", 0.5, 0, 0.6631], ["B", "1a", 0, 0, 0.5187], ["B", "1b", 0.5, 0.5, 0.8177], ["N", "1a", 0, 0, 0.3206], ["N", "1b", 0.5, 0.5, 0.019]], "relaxed_in": "r²SCAN", "starting_structure": "a calculated one from the Open Quantum Materials Database"}, "values": {"plasma_frequency_eV": 2.92, "rms_fermi_velocity_1e5_m_per_s": 4.52, "resistivity_times_mean_free_path_1e-16_ohm_m2": 30.1, "lowest_plasma_frequency_eV": 2.85, "highest_plasma_frequency_eV": 2.95, "resistivity_times_mean_free_path_along_best_axis_1e-16_ohm_m2": 27.7, "resistivity_times_mean_free_path_along_worst_axis_1e-16_ohm_m2": 36.2}, "ground_state": {"method": "r²SCAN", "program": "dft", "energy_above_hull_meV_per_atom": 20, "magnetic_order": "none"}, "notes_on_the_results": {"notes": ["The plasma frequency is 2.95 eV in the ab plane and 2.85 along c, with a root mean square of 2.92. On their own k-mesh, these sums have 0.22 states per eV and atom at the Fermi level.", "The resistivity times λ is 27.7 × 10⁻¹⁶ Ω m² in the ab plane and 36.2 along c, with a harmonic mean of 30.1."]}, "run_times": {"this_property": ["r²SCAN single point with band energies, 2 runs (8 atoms, 400 k-points): 11 s (bands at 175 k-points) and 14 s (bands at 75 k-points) on 4 vCPUs (AMD EPYC).", "r²SCAN single point with band energies, 22 runs (8 atoms, 400 k-points): from 10 s (bands at 320 k-points) to 31 s (bands at 2,046 k-points) on 16 vCPUs, summing to 7.7 min.", "BoltzTraP2, band interpolation and Boltzmann transport, 5 runs (8 atoms, 5 bands): from 5 s (175 irreducible k-points) to 72 s (2,916 irreducible k-points) on 4 vCPUs (AMD EPYC), summing to 99 s.", "BoltzTraP2, band interpolation and Boltzmann transport, 2 runs (8 atoms, 5 bands): 4.8 min (8,112 irreducible k-points) and 28 min (16,368 irreducible k-points) on 32 vCPUs (Intel Xeon).", "Together these used 20 vCPU-hours."]}}